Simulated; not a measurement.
{"series": "Defects on a site of Zr in rock-salt ZrN", "what_changes": "the guest", "about": "These values are gathered from the members' own records, and the series may have further members that aren't given here. A pair of members is compared in the methods that have both. The methods disagree on it if two put it in opposite orders, each by more than any stated margin, and it's otherwise too close to tell if one is within that margin. Signs are counted likewise. A percentage is null where the mean size is within the margin. Agreement between methods doesn't show that they're right.", "quantities": [{"quantity": "the relaxation volume, in Å³", "methods_and_checks": ["Plane-wave PAW DFT, from supercells' stresses, with each method on its own lattice. On about 4×4×4 k-points the main method (PBEsol, or RPBE in Fe, Co and Ni) missed 63 measured volumes of solutes and vacancies in elemental metals by just over 25% of their mean size on average, with every clear sign right, which narrowly fails a mark that was set beforehand. It was worst in iron and for both vacancies that were checked, whose contractions came out about twice the measured ones. No compound was checked. The series' departures from straight lines depend on the k-mesh, and are unsure."], "members": [{"member": "Ag on a site of Zr", "PBEsol": 2.3, "r²SCAN": 2.5, "RPBE": 3.1}, {"member": "Al on a site of Zr", "PBEsol": -5.3, "r²SCAN": -5.9, "RPBE": -5.5}, {"member": "Be on a site of Zr", "PBEsol": -3.9, "r²SCAN": -3.8, "RPBE": -3.8}, {"member": "Cd on a site of Zr", "PBEsol": 2.5, "r²SCAN": 2.5, "RPBE": 3.2}, {"member": "Co on a site of Zr", "PBEsol": -3.7, "r²SCAN": -3.4, "RPBE": -3.3}, {"member": "Cr on a site of Zr", "PBEsol": -5.5, "r²SCAN": -5.0, "RPBE": -5.0}, {"member": "Cu on a site of Zr", "PBEsol": -1.3, "r²SCAN": -1.4, "RPBE": -1.0}, {"member": "Fe on a site of Zr", "PBEsol": -3.4, "r²SCAN": -3.3, "RPBE": -3.1}, {"member": "Ga on a site of Zr", "PBEsol": -2.6, "r²SCAN": -3.1, "RPBE": -2.1}, {"member": "Ge on a site of Zr", "PBEsol": 1.2, "r²SCAN": 1.4, "RPBE": 1.9}, {"member": "Hf on a site of Zr", "PBEsol": -0.7, "r²SCAN": -0.9, "RPBE": -0.6}, {"member": "In on a site of Zr", "PBEsol": 2.0, "r²SCAN": 1.8, "RPBE": 2.6}, {"member": "Ir on a site of Zr", "PBEsol": -3.0, "r²SCAN": -2.9, "RPBE": -2.4}, {"member": "Li on a site of Zr", "PBEsol": -3.2, "r²SCAN": -3.4, "RPBE": -3.3}, {"member": "Mg on a site of Zr", "PBEsol": -2.4, "r²SCAN": -2.8, "RPBE": -2.5}, {"member": "Mn on a site of Zr", "PBEsol": -2.4, "r²SCAN": -1.9, "RPBE": -1.9}, {"member": "Mo on a site of Zr", "PBEsol": -4.0, "r²SCAN": -3.8, "RPBE": -3.9}, {"member": "Nb on a site of Zr", "PBEsol": -2.7, "r²SCAN": -2.6, "RPBE": -2.8}, {"member": "Ni on a site of Zr", "PBEsol": -0.8, "r²SCAN": -0.7, "RPBE": -0.4}, {"member": "P on a site of Zr", "PBEsol": -1.2, "r²SCAN": -0.3, "RPBE": -0.2}, {"member": "Pd on a site of Zr", "PBEsol": 2.3, "r²SCAN": 2.6, "RPBE": 3.1}, {"member": "Pt on a site of Zr", "PBEsol": 4.2, "r²SCAN": 5.0, "RPBE": 5.4}, {"member": "Re on a site of Zr", "PBEsol": -4.7, "r²SCAN": -4.6, "RPBE": -4.7}, {"member": "Rh on a site of Zr", "PBEsol": 2.1, "r²SCAN": 2.5, "RPBE": 2.8}, {"member": "Ru on a site of Zr", "PBEsol": -4.1, "r²SCAN": -3.8, "RPBE": -3.7}, {"member": "S on a site of Zr", "PBEsol": 5.6, "r²SCAN": 6.3, "RPBE": 6.7}, {"member": "Sb on a site of Zr", "PBEsol": 5.3, "r²SCAN": 5.4, "RPBE": 6.0}, {"member": "Sc on a site of Zr", "PBEsol": -1.4, "r²SCAN": -1.4, "RPBE": -1.3}, {"member": "Si on a site of Zr", "PBEsol": -5.9, "r²SCAN": -6.4, "RPBE": -5.7}, {"member": "Sn on a site of Zr", "PBEsol": 3.1, "r²SCAN": 2.6, "RPBE": 5.4}, {"member": "Ta on a site of Zr", "PBEsol": -3.2, "r²SCAN": -3.4, "RPBE": -3.3}, {"member": "Ti on a site of Zr", "PBEsol": -4.3, "r²SCAN": -4.4, "RPBE": -4.3}, {"member": "W on a site of Zr", "PBEsol": -4.4, "r²SCAN": -4.4, "RPBE": -4.5}, {"member": "Y on a site of Zr", "PBEsol": 3.9, "r²SCAN": 4.1, "RPBE": 4.3}, {"member": "Zn on a site of Zr", "PBEsol": -2.3, "r²SCAN": -2.6, "RPBE": -2.0}, {"member": "a vacancy of Zr", "PBEsol": -3.0, "r²SCAN": -3.2, "RPBE": -3.2}, {"member": "vanadium on a site of Zr", "PBEsol": -5.2, "r²SCAN": -4.0, "RPBE": -4.6}], "agreement": {"margin": 0.7, "all methods": {"on_each_member's_sign": {"agree": 34, "disagree": 0, "too_close_to_tell": 3}, "on_each_pair's_order": {"agree": 530, "disagree": 1, "too_close_to_tell": 135}}, "r²SCAN against PBEsol": {"on_each_member's_sign": {"agree": 34, "disagree": 0, "too_close_to_tell": 3}, "on_each_pair's_order": {"agree": 535, "disagree": 0, "too_close_to_tell": 131}, "mean_difference": 0.0919, "mean_absolute_difference_as_percent_of_the_mean_size": 9.6, "mean_absolute_difference_in_changes_between_members_as_percent_of_their_mean_size": 12.0}, "RPBE against PBEsol": {"on_each_member's_sign": {"agree": 34, "disagree": 0, "too_close_to_tell": 3}, "on_each_pair's_order": {"agree": 549, "disagree": 1, "too_close_to_tell": 116}, "mean_difference": 0.419, "mean_absolute_difference_as_percent_of_the_mean_size": 14.5, "mean_absolute_difference_in_changes_between_members_as_percent_of_their_mean_size": 13.9}}}]}